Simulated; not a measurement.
{"formula": "Pd8Ga", "space_group": "I4/mmm", "property": "relaxed structure and formation energy", "method": {"name": "r²SCAN", "program": "dft", "known_error": "On alloys and other crystals with few anions or none in our tests, it missed measured formation enthalpies by 0.05 eV per atom and volumes by 1.5% on average. Its competing phases and elements may have used any of our builds. Put on one zero, their energies agreed within 0.13 meV per atom in nine of ten, but about one magnetic run in fifty ended in another state."}, "notes": ["DFT took every step of the relaxation. No distortion of lower symmetry was looked for, except any that an order of spins or orbitals brings, so the crystal may be unstable against one.", "The hull is built from a list of measured and predicted phases of these elements, in the same method. Most of those were relaxed by a learned potential and then loosely by DFT, which in a few left the potential's cell as it was.", "In our tests the cohesive energies of 22 transition metals missed by 0.4 eV per atom on average, and a compound carries its elements' errors in proportion.", "The states at the Fermi level are averaged over about 0.1 eV.", "A label such as Pd1 counts that element's sites, in the structure's order.", "The formation energy is relative to fcc Pd (ferromagnetic in r²SCAN, unlike the real metal; the moments lower that metal by about 10 meV per Pd atom) and α-Ga."], "caution": "Some of these results are doubtful; see the notes after them.", "values": {"formation_energy_eV_per_atom": -0.189, "energy_above_hull_meV_per_atom": 45, "cohesive_energy_eV_per_atom": 4.15, "band_gap_eV": 0.0, "states_at_fermi_level_per_eV_per_atom": 0.78, "unenhanced_sommerfeld_coefficient_mJ_per_K2_per_mol_of_atoms": 1.83, "density_g_per_cm3": 11.41, "volume_Å3_per_atom": 14.9, "magnetic_order": "none", "dimensions_of_bonding": 3, "is_polar": false, "nearest_neighbours_Å": {"Pd–Ga": 2.59, "Pd–Pd": 2.68}, "neighbours": {"Pd1": "2 Ga at 2.59 Å and 10 Pd at 2.70 to 3.01 Å", "Pd2": "10 Pd (4 at 2.68, 4 at 2.70 and 2 at 2.94 Å)", "Ga": "8 Pd at 2.59 Å and 2 Ga at 2.94 Å"}, "lowest_mixture_of_other_formulas": [{"formula": "Pd5Ga", "space_group": "Pnma", "share_of_atoms": 0.667, "formation_energy_eV_per_atom": -0.351, "structure_is_by_analogy": true}, {"formula": "Pd", "share_of_atoms": 0.333}], "energy_above_that_mixture_meV_per_atom": 45, "lower_form_from_a_second_start": {"space_group": "I4/mmm", "cell": {"a": 8.274, "c": 3.884}, "sites": [["Pd", "8h", 0.3362, 0.3362, 0], ["Pd", "8i", 0.3307, 0, 0], ["Ga", "2a", 0, 0, 0]]}}, "structure": {"cell": {"a": 9.546, "c": 2.942}, "sites": [["Pd", "8h", 0.3423, 0.3423, 0], ["Pd", "8i", 0.3343, 0, 0], ["Ga", "2a", 0, 0, 0]], "relaxed_in": "r²SCAN", "before_relaxation": {"source": "a calculated one from the Alexandria database", "space_group": "I4/mmm", "cell": {"a": 9.685, "c": 2.941}, "sites": [["Pd", "8h", 0.3419, 0.3419, 0], ["Pd", "8i", 0.3343, 0, 0], ["Ga", "2a", 0, 0, 0]]}}, "notes_on_the_results": {"notes": ["Started from a learned potential's guess instead, DFT relaxes the crystal into another form, with space group I4/mmm and 14.77 Å³ per atom, which is 33 meV per atom lower.", "Neighbours in that form: Pd1 has 10 Pd at 2.71 to 2.80 Å and 2 Ga at 2.73 Å [cuboctahedron]. Pd2 has 1 Ga at 2.74 Å and 11 Pd at 2.74 to 2.80 Å [cuboctahedron]. Ga has 12 Pd (8 at 2.73 and 4 at 2.74 Å) [cuboctahedron]. The shortest Ga–Ga distance is 3.88 Å.", "The other values and the later notes are of the crystal, and not of that form.", "Another structure of this formula, one from OQMD in space group I4/mmm too, with much the same sites, lies 33 meV per atom below the crystal. That structure has a formation energy of −0.222 eV per atom and 14.8 Å³ per atom, and is listed with 9 atoms in its primitive cell. On its own mesh of k-points, that structure's gap is zero in r²SCAN.", "No lower state came from starting with parallel or opposed spins."]}, "run_times": {"relaxation_and_ground_state": ["The learned potential PET-MAD, first guess at the structure, which DFT may not use (9 atoms): 13 s on 4 vCPUs (AMD EPYC).", "r²SCAN single point, 16 runs (9 atoms): from 10 s (81 k-points, spin-polarised) to 48 s (375 k-points, spin-polarised, light settings) on 4 vCPUs (Intel Xeon), summing to 6.5 min.", "r²SCAN single point, 8 runs (spin-polarised, light settings): from 7 s (9 atoms, 320 k-points) to 64 s (18 atoms, 160 k-points) on 16 vCPUs, summing to 3.0 min.", "r²SCAN relaxation, 2 runs (9 atoms, 5 steps): 20 s (96 k-points) and 32 s (320 k-points) on 4 vCPUs (Intel Xeon).", "r²SCAN relaxation, 3 runs (9 atoms): from 7 s (648 k-points, 5 steps) to 11 s (648 k-points, 7 steps) on 16 vCPUs, summing to 29 s.", "r²SCAN single point with band energies (9 atoms, 375 k-points, bands at 159 k-points): 17 s on 16 vCPUs (Intel Xeon).", "Together these used 90 vCPU-minutes."]}}